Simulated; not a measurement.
{"material": "amorphous Ti₄₉Ta₂₃Ge₂₀Nb₈ oxide", "nominal_atomic_percent": {"Ge": 6.34, "Nb": 2.54, "O": 68.3, "Ta": 7.29, "Ti": 15.53}, "how_its_cells_were_made": "The learned potential PET-MAD-S 1.6 cooled 6 melts of about 101 atoms (starting temperature 3000 to 3300 K) at 66 to 73 K/ps, with its pressure corrected to DFT's, to 45% of their starting temperature, and then to 300 K in a few ps. VASP, in r²SCAN+rVV10 without spin, then relaxed each glass's atoms and volume at 0 K. Springs kept the hot anions from pairing. So fast a quench leaves more disorder than a real glass has, and the composition may really crystallise or unmix.", "cell": "Number 1 of 6. One cell's values scatter about the glass's.", "atoms_in_the_cell": {"Ge": 6, "Nb": 3, "O": 67, "Ta": 7, "Ti": 15}, "structure": {"method": "A learned potential's quench, last relaxed in r²SCAN+rVV10 by our DFT code.", "cubic_cell_side_angstrom": 10.929, "positions_angstrom": {"Ge": [[8.97, 8.95, 0.71], [5.08, 2.33, 0.47], [4.76, 10.71, 9.41], [2.25, 3.96, 7.98], [10.83, 1.98, 7.43], [7.79, 10.44, 3.28]], "Nb": [[10.84, 6.11, 4.23], [2.77, 6.67, 2.69], [1.39, 1.27, 4.45]], "O": [[2.59, 8.42, 1.62], [2.48, 8.38, 6.92], [4.25, 7.99, 3.32], [0.54, 3.57, 7.9], [9.3, 2.21, 1.74], [8.3, 8.65, 10.08], [4.69, 1.5, 9.92], [5.72, 9.28, 9.08], [0.92, 2.81, 0.88], [4.72, 1.59, 5.22], [4.93, 4.11, 0.53], [9.2, 1.71, 7.93], [3.89, 5.34, 3.4], [0.06, 1.83, 5.71], [2.39, 5.19, 1.25], [6.6, 0.72, 3.75], [5.57, 0.56, 7.74], [2.17, 2.75, 4.08], [9.85, 5.53, 9.17], [8.38, 5.14, 6.68], [9.87, 7.73, 4.42], [0.32, 0.81, 2.96], [6.62, 1.78, 1.03], [1.16, 9.27, 9.22], [0.79, 6.4, 2.52], [9.94, 4.84, 1.01], [4.85, 6.65, 9.66], [0.12, 9.79, 6.35], [5.5, 3.36, 3.23], [8.38, 10.41, 1.59], [4.39, 6.55, 1.28], [4.85, 6.92, 5.87], [0.15, 5.54, 5.95], [0.87, 0.79, 8.22], [6.14, 8.31, 0.6], [6.8, 6.91, 7.95], [7.4, 0.59, 9.63], [2.75, 4.31, 9.6], [2.62, 5.45, 7.16], [7.17, 1.88, 6.35], [9.01, 10.23, 4.48], [7.4, 4.49, 1.8], [10.71, 8.77, 0.64], [8.66, 7.61, 1.81], [8.3, 3.2, 10.18], [6.38, 6.38, 3.27], [8.08, 3.06, 4.14], [8.2, 9.99, 7.06], [2.46, 0.32, 6.04], [10.87, 4.14, 3.29], [5.99, 4.37, 5.8], [3.9, 9.92, 0.01], [2.19, 7.16, 10.34], [1.53, 10.82, 0.72], [2.92, 0.12, 3.47], [3.29, 2.7, 7.39], [3.72, 1.8, 1.47], [3.35, 10.72, 8.29], [7.38, 6.06, 10.48], [4.89, 10.32, 2.24], [6.92, 8.89, 3.38], [5.05, 9.72, 5.22], [9.9, 0.69, 10.77], [1.99, 6.86, 4.57], [9.63, 7.61, 7.11], [7.34, 7.43, 5.34], [8.97, 5.58, 3.73]], "Ta": [[6.61, 7.69, 9.68], [3.44, 5.84, 10.52], [5.49, 4.96, 2.28], [8.91, 3.8, 2.67], [6.35, 2.78, 4.93], [1.59, 10.04, 7.59], [7.6, 0.66, 7.75]], "Ti": [[0.72, 4.43, 1.61], [0.08, 1.2, 1.15], [5.58, 8.07, 4.58], [1.45, 8.9, 0.06], [8.75, 4.94, 10.46], [3.0, 6.88, 6.15], [4.77, 0.08, 4.03], [8.22, 1.57, 0.05], [4.64, 8.65, 1.4], [9.45, 9.11, 5.95], [3.16, 0.13, 1.59], [9.85, 5.89, 7.37], [8.08, 7.21, 3.44], [6.79, 6.01, 6.42], [3.93, 1.12, 6.92]]}}, "density": {"method": "The volume that VASP's r²SCAN+rVV10 gave after the learned potential's quench.", "known_error": "It was 4% from the measured density (root mean square) in 45 oxide glasses and dense films.", "g_per_cm3": 4.8}, "thermal_conductivity": {"method": "Calculated by the harmonic theory of Allen and Feldman, in r²SCAN+rVV10 without spin, by our plane-wave PAW DFT code. That relaxed the cell's atoms again at its volume, to 0.003 eV/Å, and found its force constants by perturbation theory, at 500 eV and Γ. They were interpolated to 4×4×4 wavevectors, with the long-ranged forces of the Born charges. A mode's diffusivity sums its couplings to the others by the heat flux, and we gave that sum's delta function a Gaussian's standard deviation of 1.2 meV, which is four spacings of the lower half of the modes. The modes have Bose–Einstein statistics, and the structure is frozen at every temperature. Anharmonicity, the long free paths of sound waves, any electrons' heat and a film's interfaces are left out.", "known_error": "It usually reads low, and it failed its check on films. For about 55 bulk oxide glasses at room temperature, it gave a median 0.8 of the measured value, and 0.65 to 1.1 for eight in ten. About a quarter of those were measured as diffusivities, which we multiplied by our own heat capacities. For 19 oxide and nitride films the median was 0.8 too, but that range was 0.5 to 1.6, and it predicted the changes between one laboratory's films no better than assuming none. In–Zn and In–Ga–Zn oxides read 0.45 to 0.75, and no oxide of Hf or Zr could be checked. Other temperatures are nearly unchecked, and the cold values can be much lower still, as Si₃N₄'s was at 100 K.", "at_300_k_w_per_m_k": 0.773, "along_x_y_and_z_at_300_k_w_per_m_k": [0.825, 0.767, 0.726], "by_temperature_w_per_m_k": {"100 K": 0.387, "150 K": 0.535, "200 K": 0.64, "250 K": 0.716, "300 K": 0.773, "400 K": 0.847, "500 K": 0.891, "600 K": 0.919}}, "dielectric_response": {"method": "Perturbation theory in r²SCAN+rVV10 by our DFT code, on a shifted 2×2×2 mesh, with the ions' part from the harmonic modes at Γ. One soft mode can dominate that part in a cell.", "known_error": "These weren't themselves checked against measurements. In 356 oxide cells both constants were a median 2% above those of a method in VASP, whose static constant erred by about 25% against measured oxides. That one was 1.6 to 1.8 times too high for five of nine films with much La or Zr, and only 0.4 to 0.6 of the four highest measured constants, those of Nb₂O₅, SrTa₂O₆, LaLuO₃ and a bismuth borate.", "electronic_dielectric_constant": 4.31, "static_dielectric_constant": 16.2, "mean_born_charges_e": {"Ge": 4.15, "Nb": 5.32, "O": -2.39, "Ta": 6.59, "Ti": 4.89}}, "run_times": ["r²SCAN+rVV10 relaxation, perturbation theory with a field and Allen–Feldman sums in our DFT code (98 atoms): 534 s on 16 vCPUs (AMD EPYC)."]}